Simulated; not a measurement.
{"material": "Fm-3m LaS(100) on Pm-3m Ti₃AlC(100)", "family": "joints between two conductors", "design": {"substrate": "Ti3AlC", "film": "LaS", "fit": 1}, "method": "One abrupt interface between two stoichiometric slabs in vacuum, at 0 K, with the film strained to the substrate. Indices are on the axes of each space group's standard setting. Each crystal was relaxed beforehand in r²SCAN+rVV10 in VASP. The learned potential PET-MAD ranked its faces and endings, and with D3 chose the arrangement, and but for magnetic metals and some other magnets set the film's thinning and inner displacements and each slab's far face, which DFT holds as they are. r²SCAN+rVV10 in our DFT code (PAW, 480 eV, dipole correction) relaxed up to 6 Å on each side of the interface, and the same atoms of each slab alone, for up to three pairs of endings. The values are those of the pair with the highest work of separation less the cost of its two cuts, which is the potential's less what the bare slabs gain in DFT.", "check_against_measurements": {"summary": "The works were compared with published values for 30 pairs. The 6 pairs of solid elements, whose values rest on estimated surface energies, were 0.27 J/m² off (root mean square), but the 24 of a metal on a carbide, nitride or boride, mostly measured as liquid drops and then raised by 28% (the median by which the solid metals' calculated surface energies exceed their liquids' measured surface tensions), were 1.3 J/m² too high on average, and their differences hardly beat predicting none (1.15 against 1.26 J/m²). The work functions of 41 faces, nearly all of elements, were 0.31 eV off, and 0.11 eV too low on average. Works between other compounds, and the distance, are unchecked. About a fifth of the library was added after this comparison: most of its magnets, ordered alloys and semimetals, every crystal of over 24 atoms, and those with Pr, Nd or a noble gas.", "properties": {"work of separation": {"bar": "missed, with an error in a change of 1.18 J/m², against a bar of 0.45 and 1.44 for predicting no change", "least_change_taken_as_resolved": "1.45 J/m²"}, "contact potential": {"bar": "missed, with an error in a change of 0.41 eV, against a bar of 0.30 and 0.82 for predicting no change", "least_change_taken_as_resolved": "0.45 eV"}}}, "warnings": ["Nothing tests how far the two crystals would react in time, or whether this interface could be grown. Other faces, endings or oxygen contents can give very different values."], "substrate": {"formula": "Ti3AlC", "space_group": "Pm-3m", "lattice_lengths_A": [4.163, 4.163, 4.163], "face": "(100)", "cells_in_the_ending": 1, "outer_planes_before_relaxing": "TiAl, Ti₂C at 2.1 Å", "on_the_relaxed_bare_face": "each element's outermost atom lies at a depth of 0.0 Å for Ti, 0.1 Å for Al and 2.0 Å for C", "bare_work_function_eV": 3.79}, "film": {"formula": "LaS", "space_group": "Fm-3m", "lattice_lengths_A": [5.866, 5.866, 5.866], "face": "(100)", "cells_in_the_ending": 1, "outer_planes_before_relaxing": "LaS, LaS at 2.9 Å", "on_the_relaxed_bare_face": "each element's outermost atom lies at a depth of 0.0 Å for S and 0.3 Å for La", "note": "The lattice lengths are the unstrained crystal's, and the bare levels the strained film's.", "bare_work_function_eV": 2.07}, "fit": "1 cell of LaS(100) on 1 of Ti₃AlC(100), with [01-1] along [010], in 17.3 Å² and 23 atoms; the film is strained by +0.4% and +0.4% in the plane and +0.0% along its normal", "values": {"work_of_separation_J_per_m2": 1.95, "shortest_distance_across_A": 2.56, "contact_potential_eV": -1.72}, "standard_errors": {}, "definitions": {"work_of_separation_J_per_m2": "The energy to part the interface into two relaxed slabs, with the film still strained.", "shortest_distance_across_A": "The shortest distance between an atom of the substrate and one of the film.", "contact_potential_eV": "The film's work function less the substrate's, on the bare faces that join."}, "search": ["the learned potential PET-MAD, with D3's dispersion, relaxed 32 placings of 2 pairs of endings, and has a work of separation of 2.04 J/m² for this one", "Ti₃AlC ends, before relaxing and in one cell of its face, in TiAl, Ti₂C at 2.1 Å", "LaS ends, before relaxing and in one cell of its face, in LaS, LaS at 2.9 Å"], "other_endings": ["in the same DFT with Ti₃AlC ending in Ti₂C, TiAl at 2.1 Å, which ranks 0.25 J/m² behind: contact potential −2.30 eV and work of separation 1.69 J/m², with a bare work function of 4.38 eV for Ti₃AlC and La–C nearest across (its joined cell's furthest atom, of C, moved 0.22 Å)"], "bonding": "shortest distance across 2.56 Å (S–Ti, the film's atom first); contacts within 1.17 times their covalent radii and 0.7 Å of both atoms' shortest: S–Ti 5.8 per nm² at 2.56 Å, La–Al 5.8 per nm² at 3.05 Å", "structure": {"cell_A": [[4.163, 0.0, 0.0], [0.0, 4.163, 0.0], [0.0, 0.0, 35.84]], "symbols": "Ti Ti C Ti Al Ti Ti C Ti Al Ti Ti C Ti Al La S La S La S La S", "substrate_atoms": 15, "positions_from_the_learned_potential_A": [[4.16, 2.08, 7.16], [2.08, 4.16, 7.16], [2.08, 2.08, 6.87], [2.08, 2.08, 9.09], [4.16, 0.0, 9.06], [4.16, 2.08, 11.15], [2.08, 4.16, 11.15], [2.08, 2.08, 11.14], [2.08, 2.08, 13.21], [4.16, 0.0, 13.19], [4.16, 2.08, 15.24], [2.09, 0.0, 15.24], [2.08, 2.08, 15.31], [2.09, 2.09, 17.42], [0.0, 0.0, 17.06], [2.09, 2.08, 28.73], [0.01, 0.0, 28.97], [0.01, 0.0, 25.93], [2.09, 2.08, 25.92], [2.09, 2.09, 23.01], [0.01, 0.0, 23.01], [0.0, 0.01, 20.07], [2.08, 2.09, 20.01]], "relaxed_positions_A": [[4.16, 2.08, 7.16], [2.08, 4.16, 7.16], [2.08, 2.08, 6.87], [2.08, 2.08, 9.09], [4.16, 0.0, 9.06], [4.16, 2.08, 11.15], [2.08, 4.16, 11.15], [2.08, 2.08, 11.14], [2.08, 2.08, 13.23], [4.16, -0.0, 13.21], [4.16, 2.08, 15.25], [2.08, -0.0, 15.25], [2.08, 2.08, 15.35], [2.08, 2.08, 17.48], [0.0, -0.0, 17.1], [2.08, 2.09, 28.73], [0.0, 0.0, 28.97], [0.01, 0.0, 25.94], [2.09, 2.08, 25.93], [2.09, 2.08, 23.02], [0.0, 0.0, 23.03], [0.0, 0.0, 20.15], [2.08, 2.08, 20.03]], "largest_force_eV_per_A": 0.012}, "run_times": ["structure search with the learned potential PET-MAD and D3 (23 atoms): 64 s on 16 vCPUs (Intel Xeon).", "r²SCAN+rVV10 relaxation of a slab in our DFT code, 5 runs (8 to 23 atoms): 20 to 111 s each on 16 vCPUs (AMD EPYC, Intel Xeon).", "r²SCAN+rVV10 single point of a slab in our DFT code, 5 runs (8 to 23 atoms): 10 to 93 s each on 16 vCPUs (AMD EPYC, Intel Xeon)."]}